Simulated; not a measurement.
{"formula": "K2B2S7", "space_group": "C2/c", "property": "elastic stiffness", "method": {"name": "r²SCAN, from the stresses under strains of about 1% with the atoms relaxed, at 0 K", "program": "dft", "known_error": "In our tests of r²SCAN on semiconductors and insulators without moments, the bulk modulus was typically 6% from the measured one (167 crystals), and the shear modulus 4%, mostly too high (57)."}, "notes": ["The constants are the independent ones, in Voigt's notation, with x along a and y in the plane of a and b.", "The first three moduli are a polycrystal's, as Hill's means of Reuss's and Voigt's bounds, and they give the sound speeds and the Debye temperature. The hydrostatic bulk modulus is a single crystal's, in the limit of zero pressure. The minimum conductivity is Cahill's estimate of what vibrations alone would carry in the same solid fully disordered, at high temperature, and isn't the crystal's.", "An elastically stable crystal can still have unstable vibrations.", "The remaining notes are on the crystal's structure and ground state.", "The gap in r²SCAN is typically 20 to 30% too narrow, by our tests."], "caution": "Some of these results are doubtful; see the notes after them.", "structure": {"cell": {"a": 14.943, "b": 6.846, "c": 11.811, "beta": 123.06}, "sites": [["K", "8f", 0.1012, 0.2307, 0.0228], ["B", "8f", 0.1164, 0.2756, 0.3512], ["S", "4e", 0, 0.4552, 0.25], ["S", "8f", 0.0773, 0.02, 0.2704], ["S", "8f", 0.1368, 0.2943, 0.5253], ["S", "8f", 0.2305, 0.3769, 0.3408]], "relaxed_in": "r²SCAN", "starting_structure": "a measured one from the Crystallography Open Database"}, "values": {"bulk_modulus_GPa": 20.3, "shear_modulus_GPa": 10.6, "young_modulus_GPa": 27.1, "poisson_ratio": 0.28, "elastically_stable": true, "elastic_constants_GPa": {"C11": 40.0, "C12": 12.6, "C13": 19.0, "C22": 26.8, "C23": 13.3, "C33": 50.8, "C44": 9.9, "C55": 23.2, "C66": 5.2, "C15": 17.1, "C25": 1.1, "C35": 13.2, "C46": -0.2}, "density_g_per_cm3": 2.13, "hydrostatic_bulk_modulus_GPa": 17.6, "bulk_modulus_bounds_GPa": [17.6, 23.0], "shear_modulus_bounds_GPa": [8.7, 12.5], "universal_anisotropy_index": 2.5, "bulk_over_shear_modulus": 1.92, "young_moduli_along_x_y_z_GPa": [21.8, 19.8, 36.7], "linear_compressibilities_along_x_y_z_per_TPa": [23.2, 21.5, 11.8], "longitudinal_sound_speed_km_per_s": 4.03, "transverse_sound_speed_km_per_s": 2.23, "mean_sound_speed_km_per_s": 2.49, "debye_temperature_K": 260, "minimum_lattice_thermal_conductivity_W_per_m_K": 0.58}, "ground_state": {"method": "r²SCAN", "program": "dft", "energy_above_hull_meV_per_atom": 0, "magnetic_order": "none"}, "notes_on_the_results": {"notes": ["The crystal is so anisotropic that its polycrystal's shear modulus, and what follows from that, is only a rough guide."]}, "run_times": {"this_property": ["r²SCAN relaxation in a fixed cell for the elastic constants, 9 runs (22 atoms, 45 k-points): from 15 s to 28 s (both of those: 6 steps) on 16 vCPUs (AMD EPYC), summing to 3.4 min."]}}